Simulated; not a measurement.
{"formula": "Ba3YRhO6", "space_group": "R-3c", "property": "band gap under pressure", "method": {"name": "r²SCAN, from cells of slightly less and more volume with the shape and atoms relaxed, at 0 K", "program": "dft", "known_error": "In our tests of r²SCAN on nine mostly stiff crystals without moments, the gap's dE/d ln V was on average 1.0 eV from the measured one and its dE/dP 7 meV per GPa, though a soft crystal's error per GPa can be many times that."}, "notes": ["The remaining notes are on the crystal's structure and ground state.", "In our tests on compounds of Rh, Ir, Pd, Pt or Au with oxygen or a halogen, the gap in r²SCAN was typically 30 to 50% narrower than HSE06's, which may itself be too wide."], "values": {"gap_slope_with_pressure_meV_per_GPa": 15.4, "gap_slope_with_log_volume_eV": -1.68, "least_direct_gap_slope_with_log_volume_eV": -1.88, "hydrostatic_bulk_modulus_GPa": 109}, "structure": {"cell": {"a": 10.295, "c": 11.566}, "sites": [["Ba", "18e", 0.3677, 0, 0.25], ["Y", "6a", 0, 0, 0.25], ["Rh", "6b", 0, 0, 0], ["O", "36f", 0.0187, 0.1684, 0.3864]], "relaxed_in": "r²SCAN", "starting_structure": "a guess, made by putting other elements into another crystal's structure, and relaxing or resizing it with learned potentials"}, "ground_state": {"method": "r²SCAN", "program": "dft", "energy_above_hull_meV_per_atom": 0, "band_gap_eV": 2.52, "magnetic_order": "none"}, "notes_on_the_results": {"notes": ["With 2% less and more volume (steps of 0.02 in ln V), and the shape and atoms relaxed, the pressure changes by +2.28 and −2.08 GPa, which is a bulk modulus of 109 GPa. Each 1% of volume changes a by 0.37% and c by 0.26%.", "The r²SCAN gap changes by +33 meV when squeezed and by −34 meV when stretched, so dE/d ln V is −1.68 eV and dE/dP is 15.4 meV per GPa.", "The least direct gap changes by +37 meV when squeezed and by −38 meV when stretched, so its dE/d ln V is −1.88 eV and its dE/dP is 17.3 meV per GPa."]}, "run_times": {"this_property": ["r²SCAN relaxation in a fixed cell, 5 runs (22 atoms, 128 k-points): from 10 s (1 step) to 23 s (4 steps) on 16 vCPUs (AMD EPYC), summing to 78 s.", "r²SCAN single point with band energies, 3 runs (22 atoms, 32 k-points, bands at 27 k-points): 8 to 9 s each on 16 vCPUs (AMD EPYC), summing to 26 s.", "Together these used 28 vCPU-minutes."]}}